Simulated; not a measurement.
{"subject": "Diffusion of Li along the coincidence interface of Ir(111) with Ti-terminated TiN(111)", "series": ["Solutes and the host's own atoms diffusing along the coincidence interface of Ir(111) with Ti-terminated TiN(111), in which the moving element changes", "Diffusion of Li along interfaces of Ir (fcc), in which the liner or cap changes"], "method": "Plane-wave PAW r²SCAN, at a cutoff of 570 eV, with no spin–orbit coupling, zero-point energy, tunnelling or entropy. The periodic cell has 187 sites and one defect, 10.9 Å from its images. Its size is fixed, as are the atoms at its second interface, 13.4 Å away through the Ir and 9.4 Å on the other side. The perfect crystal's cell has 108 sites, and meshes that are about as dense. A learned potential proposed the defect's forms and the hops between them, some of several atoms at once, from 4.5 Å into the Ir, where heights are negative, to 1.0 Å beyond the interface. The guest wasn't tried on the sites of the TiN or inside that, where it may lie lower. An optimiser of ours then relaxed on r²SCAN's forces the forms that might be lowest, and the forms and saddles of the lowest routes, aiming at 0.03 eV/Å, on 4 k-points and with a Gaussian smearing of 0.25 eV. Those runs had no spin. It passed by those of the host's hops that the potential, corrected by the case's DFT results, put about 0.3 eV or more under their route's top. Hops in which atoms pass from site to site in a ring round the cell were left out. Each relaxed hop was traced from end to end, in steps that move no atom by more than about 1 Å, so a short one may have no points but its ends and its top. No frequencies were calculated. Each energy is a single point on 25 k-points, with a search for lower electronic states, extrapolated from a smearing of 0.15 eV. There the program solves a few k-points and interpolates to the rest, and the search's trials take a coarser mesh. The other methods are such single points on r²SCAN's deciding structures, on 25 k-points, scaled to their own volume of Ir: PBEsol (480 eV, lengths × 0.9959) and RPBE (480 eV, lengths × 1.011). Lengths, charges and moments are r²SCAN's. A route is a chain of hops that carries Li on without end, at least partly along the named direction, and its migration barrier is its highest point over that defect's lowest form. A guest and its vacancy or extra atom travel together, within about half the cell's width, so routes on which they part are left out. Each activation energy counts from the lowest state in its own cell, so where the interface binds the mover it can have a higher one than the crystal and still carry more. An activation energy adds the cost of forming that defect from the lowest state of Li in the same cell, with the host's atoms taken from or given to the perfect crystal.", "known_errors": "In random cases without a gap, a second search, twice as hard and on another potential, changed the easiest direction's value by 0.03 eV on average (2% of the mean value), and by over 0.1 eV in 4 of 32, and the other direction's by 0.02 eV on average (1% of the mean value), and by over 0.1 eV in 3 of 32. In tests, mostly of metals' grain boundaries, a new search in a cell of about twice the area changed the easiest direction's value by 0.15 eV on average (8% of the mean value), and by over 0.1 eV in 7 of 12, and the other direction's by 0.13 eV on average (6% of the mean value), and by over 0.1 eV in 3 of 11. One ordered boundary or interface at 0 K isn't a real one, which is more disordered and has many routes.", "lab_check": "This sort missed its lab check, of activation energies along wires' interfaces. Differences between liners or caps were off by 0.39 eV, or 128% of their measured size. Real liners and caps are often amorphous, and ours are crystals.", "clean_interface": {"method": "r²SCAN", "surface_cells_of_wire_and_partner": [16, 13], "angle_between_their_shortest_lattice_vectors_deg": 13.9, "wire_strain_percent": 0, "partner_principal_strains_percent": [0.8, 0.8], "wire_thickness_A": 13.4, "partner_thickness_A": 9.4, "wire_atoms_in_a_full_layer": 16, "wire_atoms_added_at_the_interface": 0, "wires_outer_layers": [{"atoms": 16, "spacing_from_the_partners_first_layer_A": 2.2}], "pairs_across_the_interface": {"Ir-N": {"shortest_A": 3.36}, "Ir-Ti": {"shortest_A": 2.41, "within_3.61_A": {"pairs_per_nm2": 46.9, "mean_A": 2.88}}}, "work_of_separation_J_m2": 5.85, "work_of_parting_one_layer_within_the_wire_J_m2": 3.65, "found_by": "learned potentials' searches over translations and the number of the wire's atoms, with the lowest forms relaxed in r²SCAN. The orientation and termination were chosen, and the interface was kept sharp."}, "doubts": ["Some of these results are doubtful; see the notes after them."], "in_the_perfect_crystal": [{"defect": "Li on a site", "searched": {"PET-MAD": {"starts": 5, "forms": 1}, "r²SCAN": {"forms": 1}}, "forms": [{"form": "A", "Li": {"neighbours_A": {"Ir": [2.7, 2.7, 2.7, 2.7, 2.7, 2.7, 2.7, 2.7, 2.7, 2.7, 2.71, 2.71]}, "next_atom_beyond_those_A": 3.82, "Voronoi_volume_A3": 14.0, "from_the_nearest_Ir_site_A": 0.0, "Bader_charge_e": 0.85}, "over_the_lowest_form_eV": {"r²SCAN": 0.0}}], "lowest_form_over_the_lowest_state_of_Li_here_eV": {"r²SCAN": 0.0, "PBEsol": 0.0, "RPBE": 0.0}}, {"defect": "Li in place of Ir, with one Ir vacancy", "searched": {"PET-MAD": {"starts": 20, "forms": 4, "paths": 6}, "r²SCAN": {"forms": 3, "paths": 2}}, "forms": [{"form": "A", "Li": {"neighbours_A": {"Ir": [2.69, 2.69, 2.69, 2.69, 2.71, 2.71, 2.72, 2.72, 2.72, 2.72, 2.72, 2.76]}, "next_atom_beyond_those_A": 3.79, "Voronoi_volume_A3": 14.1, "from_the_nearest_Ir_site_A": 0.04, "Bader_charge_e": 0.85}, "emptiest_Ir_site_before_it_was_emptied": {"neighbours_A": {"Ir": [2.72, 2.72, 2.72, 2.72, 2.72, 2.72, 2.72, 2.72, 2.72, 2.72, 2.72, 2.72]}, "next_atom_beyond_those_A": 3.84, "Voronoi_volume_A3": 14.2}, "nearest_atom_to_that_site_now_A": 2.68, "Li_to_that_A": 5.4, "over_the_lowest_form_eV": {"r²SCAN": 0.0}}, {"form": "B", "Li": {"neighbours_A": {"Ir": [2.69, 2.69, 2.7, 2.7, 2.7, 2.71, 2.71, 2.71, 2.71, 2.71, 2.72, 2.73]}, "next_atom_beyond_those_A": 3.82, "Voronoi_volume_A3": 14.0, "from_the_nearest_Ir_site_A": 0.0, "Bader_charge_e": 0.85}, "emptiest_Ir_site_before_it_was_emptied": {"neighbours_A": {"Ir": [2.72, 2.72, 2.72, 2.72, 2.72, 2.72, 2.72, 2.72, 2.72, 2.72, 2.72, 2.72]}, "next_atom_beyond_those_A": 3.84, "Voronoi_volume_A3": 14.2}, "nearest_atom_to_that_site_now_A": 2.67, "Li_to_that_A": 4.71, "over_the_lowest_form_eV": {"r²SCAN": 0.06}}, {"form": "C", "Li": {"neighbours_A": {"Ir": [2.67, 2.67, 2.67, 2.67, 2.68, 2.68, 2.76, 2.76, 2.76, 2.76, 2.81]}, "next_atom_beyond_those_A": 3.7, "Voronoi_volume_A3": 15.4, "from_the_nearest_Ir_site_A": 0.11, "Bader_charge_e": 0.85}, "emptiest_Ir_site_before_it_was_emptied": {"neighbours_A": {"Ir": [2.72, 2.72, 2.72, 2.72, 2.72, 2.72, 2.72, 2.72, 2.72, 2.72, 2.72, 2.72]}, "next_atom_beyond_those_A": 3.84, "Voronoi_volume_A3": 14.2}, "nearest_atom_to_that_site_now_A": 2.61, "Li_to_that_A": 2.61, "over_the_lowest_form_eV": {"r²SCAN": 0.26}}], "lowest_form_over_the_lowest_state_of_Li_here_eV": {"r²SCAN": 1.66, "PBEsol": 1.91, "RPBE": 1.57}, "main_hops": [{"hop": 1, "between_forms": ["C", "C"], "atoms_that_move_A": [["Li", 2.5]], "Li_at_the_top": {"neighbours_A": {"Ir": [2.42, 2.42, 2.42, 2.42]}, "next_atom_beyond_those_A": 2.97, "Voronoi_volume_A3": 17.4, "Bader_charge_e": 0.85}, "top_over_its_two_ends_eV": {"r²SCAN": [0.52, 0.52]}, "top_over_the_lowest_form_eV": {"r²SCAN": 0.78}}, {"hop": 2, "between_forms": ["C", "C"], "atoms_that_move_A": [["Ir", 2.71]], "Ir_at_the_top": {"neighbours_A": {"Li": [2.36], "Ir": [2.43, 2.5, 2.61, 2.72, 2.72]}, "next_atom_beyond_those_A": 3.2, "Voronoi_volume_A3": 17.6, "Bader_charge_e": -0.04}, "top_over_its_two_ends_eV": {"r²SCAN": [2.22, 2.22]}, "top_over_the_lowest_form_eV": {"r²SCAN": 2.47}}], "lowest_route_in_any_direction": {"hops_in_a_repeat": 4, "repeat_A": 2.72, "highest_hop": 2, "migration_barrier_eV": {"r²SCAN": 2.47, "PBEsol": 2.54, "RPBE": 2.32}}}, {"defect": "Li as an interstitial, or on a site beside an interstitial Ir atom", "not_calculated": "The learned potential put this defect's forms, and any routes that it found, over 1 eV above another's."}], "at_the_interface": [{"defect": "Li on a site", "searched": {"PET-MAD": {"starts": 28, "forms": 12}, "r²SCAN": {"forms": 4}}, "forms": [{"form": "A", "Li": {"height_A": -3.47, "neighbours_A": {"Ir": [2.62, 2.62, 2.63, 2.64, 2.65, 2.65, 2.73, 2.74, 2.74, 2.76, 2.76, 2.76]}, "next_atom_beyond_those_A": 3.77, "Voronoi_volume_A3": 13.8, "from_the_nearest_Ir_site_A": 0.04, "Bader_charge_e": 0.85}, "over_the_lowest_form_eV": {"r²SCAN": 0.0}}, {"form": "B", "Li": {"height_A": -3.39, "neighbours_A": {"Ir": [2.58, 2.64, 2.67, 2.7, 2.71, 2.71, 2.75, 2.75, 2.75, 2.75, 2.77, 2.82]}, "next_atom_beyond_those_A": 3.76, "Voronoi_volume_A3": 14.1, "from_the_nearest_Ir_site_A": 0.03, "Bader_charge_e": 0.85}, "over_the_lowest_form_eV": {"r²SCAN": 0.05}}, {"form": "C", "Li": {"height_A": -3.38, "neighbours_A": {"Ir": [2.67, 2.67, 2.68, 2.69, 2.7, 2.71, 2.72, 2.73, 2.74, 2.75, 2.75, 2.76]}, "next_atom_beyond_those_A": 3.74, "Voronoi_volume_A3": 14.1, "from_the_nearest_Ir_site_A": 0.03, "Bader_charge_e": 0.85}, "over_the_lowest_form_eV": {"r²SCAN": 0.09}}], "lowest_form_over_the_lowest_state_of_Li_here_eV": {"r²SCAN": 0.0, "PBEsol": 0.0, "RPBE": 0.0}}, {"defect": "Li in place of Ir, with one Ir vacancy", "searched": {"PET-MAD": {"starts": 292, "forms": 281, "paths": 667}, "r²SCAN": {"forms": 35, "paths": 17, "further_tops_looked_at": 28}}, "forms": [{"form": "A", "Li": {"height_A": -3.36, "neighbours_A": {"Ir": [2.61, 2.65, 2.68, 2.69, 2.7, 2.72, 2.72, 2.73, 2.74, 2.75, 2.79, 2.83]}, "next_atom_beyond_those_A": 3.77, "Voronoi_volume_A3": 14.2, "from_the_nearest_Ir_site_A": 0.05, "Bader_charge_e": 0.85}, "emptiest_Ir_site_before_it_was_emptied": {"height_A": -1.22, "neighbours_A": {"Ti": [2.41], "Ir": [2.67, 2.67, 2.67, 2.69, 2.69, 2.7, 2.72, 2.73, 2.74]}, "next_atom_beyond_those_A": 3.47, "Voronoi_volume_A3": 14.5}, "nearest_atom_to_that_site_now_A": 2.16, "Li_to_that_A": 4.65, "over_the_lowest_form_eV": {"r²SCAN": 0.0}}, {"form": "B", "Li": {"height_A": -3.31, "neighbours_A": {"Ir": [2.69, 2.69, 2.7, 2.7, 2.7, 2.71, 2.72, 2.73, 2.75, 2.75, 2.75, 2.79]}, "next_atom_beyond_those_A": 3.79, "Voronoi_volume_A3": 14.3, "from_the_nearest_Ir_site_A": 0.05, "Bader_charge_e": 0.85}, "emptiest_Ir_site_before_it_was_emptied": {"height_A": -3.42, "neighbours_A": {"Ir": [2.68, 2.68, 2.68, 2.69, 2.69, 2.69, 2.72, 2.72, 2.72, 2.74, 2.74, 2.74]}, "next_atom_beyond_those_A": 3.82, "Voronoi_volume_A3": 14.0}, "nearest_atom_to_that_site_now_A": 2.55, "Li_to_that_A": 4.73, "over_the_lowest_form_eV": {"r²SCAN": 0.02}}, {"form": "C", "Li": {"height_A": -3.31, "neighbours_A": {"Ir": [2.68, 2.7, 2.7, 2.7, 2.71, 2.73, 2.74, 2.74, 2.75, 2.75, 2.76, 2.78]}, "next_atom_beyond_those_A": 3.77, "Voronoi_volume_A3": 14.4, "from_the_nearest_Ir_site_A": 0.07, "Bader_charge_e": 0.85}, "emptiest_Ir_site_before_it_was_emptied": {"height_A": -1.22, "neighbours_A": {"Ti": [2.41], "Ir": [2.67, 2.67, 2.67, 2.69, 2.69, 2.7, 2.72, 2.73, 2.74]}, "next_atom_beyond_those_A": 3.47, "Voronoi_volume_A3": 14.5}, "nearest_atom_to_that_site_now_A": 2.15, "Li_to_that_A": 6.06, "over_the_lowest_form_eV": {"r²SCAN": 0.06}}, {"form": "D", "Li": {"height_A": -3.31, "neighbours_A": {"Ir": [2.68, 2.7, 2.7, 2.7, 2.7, 2.72, 2.72, 2.73, 2.73, 2.76, 2.76, 2.77]}, "next_atom_beyond_those_A": 3.8, "Voronoi_volume_A3": 14.3, "from_the_nearest_Ir_site_A": 0.06, "Bader_charge_e": 0.85}, "emptiest_Ir_site_before_it_was_emptied": {"height_A": -3.39, "neighbours_A": {"Ir": [2.67, 2.68, 2.69, 2.7, 2.71, 2.71, 2.72, 2.74, 2.74, 2.74, 2.78, 2.8]}, "next_atom_beyond_those_A": 3.8, "Voronoi_volume_A3": 14.3}, "nearest_atom_to_that_site_now_A": 2.49, "Li_to_that_A": 4.76, "over_the_lowest_form_eV": {"r²SCAN": 0.2}}, {"form": "E", "Li": {"height_A": -3.32, "neighbours_A": {"Ir": [2.66, 2.68, 2.7, 2.7, 2.73, 2.73, 2.74, 2.74, 2.78, 2.83, 2.84]}, "next_atom_beyond_those_A": 3.73, "Voronoi_volume_A3": 15.9, "from_the_nearest_Ir_site_A": 0.12, "Bader_charge_e": 0.86}, "emptiest_Ir_site_before_it_was_emptied": {"height_A": -3.36, "neighbours_A": {"Ir": [2.69, 2.7, 2.7, 2.7, 2.7, 2.72, 2.72, 2.73, 2.74, 2.75, 2.79, 2.8]}, "next_atom_beyond_those_A": 3.83, "Voronoi_volume_A3": 14.3}, "nearest_atom_to_that_site_now_A": 2.59, "Li_to_that_A": 2.59, "over_the_lowest_form_eV": {"r²SCAN": 0.52}}, {"form": "F", "Li": {"height_A": -1.37, "neighbours_A": {"Ir": [2.47, 2.52, 2.65, 2.65, 2.67, 2.74, 2.86, 2.86], "Ti": [2.55]}, "next_atom_beyond_those_A": 3.39, "Voronoi_volume_A3": 15.6, "from_the_nearest_Ir_site_A": 0.2, "Bader_charge_e": 0.84}, "emptiest_Ir_site_before_it_was_emptied": {"height_A": -1.22, "neighbours_A": {"Ti": [2.41], "Ir": [2.67, 2.67, 2.67, 2.69, 2.69, 2.7, 2.72, 2.73, 2.74]}, "next_atom_beyond_those_A": 3.47, "Voronoi_volume_A3": 14.5}, "nearest_atom_to_that_site_now_A": 2.18, "Li_to_that_A": 2.6, "over_the_lowest_form_eV": {"r²SCAN": 0.75}}, {"form": "G", "Li": {"height_A": -1.38, "neighbours_A": {"Ir": [2.49, 2.54, 2.57, 2.64, 2.72, 2.75, 2.78, 2.82], "Ti": [2.54]}, "next_atom_beyond_those_A": 3.53, "Voronoi_volume_A3": 15.6, "from_the_nearest_Ir_site_A": 0.21, "Bader_charge_e": 0.84}, "emptiest_Ir_site_before_it_was_emptied": {"height_A": -1.22, "neighbours_A": {"Ti": [2.41], "Ir": [2.67, 2.67, 2.67, 2.69, 2.69, 2.7, 2.72, 2.73, 2.74]}, "next_atom_beyond_those_A": 3.47, "Voronoi_volume_A3": 14.5}, "nearest_atom_to_that_site_now_A": 2.16, "Li_to_that_A": 2.54, "over_the_lowest_form_eV": {"r²SCAN": 0.78}}], "lowest_form_over_the_lowest_state_of_Li_here_eV": {"r²SCAN": 1.29, "PBEsol": 1.44, "RPBE": 1.2}, "main_hops": [{"hop": 1, "between_forms": ["F", "G"], "atoms_that_move_A": [["Li", 2.46]], "Li_at_the_top": {"height_A": -1.32, "neighbours_A": {"Ir": [2.34, 2.39, 2.49, 2.74, 2.83], "Ti": [2.68, 2.94]}, "next_atom_beyond_those_A": 3.38, "Voronoi_volume_A3": 17.1, "Bader_charge_e": 0.84}, "top_over_its_two_ends_eV": {"r²SCAN": [0.38, 0.35]}, "top_over_the_lowest_form_eV": {"r²SCAN": 1.13}}, {"hop": 2, "between_forms": ["one that isn't listed", "one that isn't listed"], "atoms_that_move_A": [["Ir", 2.7]], "Ir_at_the_top": {"height_A": -3.32, "neighbours_A": {"Ir": [2.46, 2.51, 2.52, 2.57, 2.71, 2.86, 2.87, 2.91]}, "next_atom_beyond_those_A": 3.52, "Voronoi_volume_A3": 17.6, "Bader_charge_e": 0.04}, "top_over_the_lowest_form_eV": {"r²SCAN": 2.54}}, {"hop": 3, "between_forms": ["D", "E"], "atoms_that_move_A": [["Ir", 2.71]], "Ir_at_the_top": {"height_A": -3.35, "neighbours_A": {"Ir": [2.45, 2.5, 2.53, 2.59, 2.72, 2.82, 2.93, 2.94]}, "next_atom_beyond_those_A": 3.5, "Voronoi_volume_A3": 17.6, "Bader_charge_e": 0.03}, "top_over_its_two_ends_eV": {"r²SCAN": [2.36, 2.03]}, "top_over_the_lowest_form_eV": {"r²SCAN": 2.55}}, {"hop": 4, "between_forms": ["one that isn't listed", "one that isn't listed"], "atoms_that_move_A": [["Ir", 2.84]], "Ir_at_the_top": {"height_A": -3.36, "neighbours_A": {"Ir": [2.43, 2.51, 2.58, 2.6, 2.65, 2.94, 3.01], "Li": [2.48]}, "next_atom_beyond_those_A": 3.51, "Voronoi_volume_A3": 17.1, "Bader_charge_e": -0.04}, "top_over_the_lowest_form_eV": {"r²SCAN": 2.57}}, {"hop": 5, "between_forms": ["one that isn't listed", "one that isn't listed"], "atoms_that_move_A": [["Ir", 2.84]], "Ir_at_the_top": {"height_A": -3.28, "neighbours_A": {"Li": [2.45], "Ir": [2.45, 2.52, 2.57, 2.59, 2.76, 3.03, 3.1]}, "next_atom_beyond_those_A": 3.53, "Voronoi_volume_A3": 17.5, "Bader_charge_e": -0.05}, "top_over_the_lowest_form_eV": {"r²SCAN": 2.58}}], "lowest_route_along_[-101]": {"hops_in_a_repeat": 39, "repeat_A": {"[-101]": 5.44, "[1-21]": 9.42}, "highest_hop": 5, "migration_barrier_eV": {"r²SCAN": 2.58, "PBEsol": 2.73, "RPBE": 2.41}}, "lowest_route_along_[1-21]": {"hops_in_a_repeat": 39, "repeat_A": {"[-101]": 5.44, "[1-21]": 9.42}, "highest_hop": 5, "migration_barrier_eV": {"r²SCAN": 2.58, "PBEsol": 2.73, "RPBE": 2.41}}}, {"defect": "Li as an interstitial, or on a site beside an interstitial Ir atom", "searched": {"PET-MAD": {"starts": 256, "forms": 42, "paths": 330}, "r²SCAN": {"forms": 6, "paths": 6, "further_tops_looked_at": 2}}, "forms": [{"form": "A", "Li": {"height_A": -2.11, "neighbours_A": {"Ir": [2.09, 2.16, 2.16, 2.17, 2.23, 2.23]}, "next_atom_beyond_those_A": 3.0, "Voronoi_volume_A3": 10.2, "from_the_nearest_Ir_site_A": 1.81, "Bader_charge_e": 0.77}, "over_the_lowest_form_eV": {"r²SCAN": 0.0}}, {"form": "B", "Li": {"height_A": -2.09, "neighbours_A": {"Ir": [2.14, 2.15, 2.16, 2.17, 2.18, 2.24]}, "next_atom_beyond_those_A": 3.17, "Voronoi_volume_A3": 10.2, "from_the_nearest_Ir_site_A": 1.76, "Bader_charge_e": 0.77}, "over_the_lowest_form_eV": {"r²SCAN": 0.02}}, {"form": "C", "Li": {"height_A": -2.14, "neighbours_A": {"Ir": [2.16, 2.16, 2.16, 2.16, 2.16, 2.16]}, "next_atom_beyond_those_A": 3.29, "Voronoi_volume_A3": 10.1, "from_the_nearest_Ir_site_A": 1.9, "Bader_charge_e": 0.77}, "over_the_lowest_form_eV": {"r²SCAN": 0.06}}, {"form": "D", "Li": {"height_A": -2.13, "neighbours_A": {"Ir": [2.12, 2.13, 2.15, 2.16, 2.18, 2.25]}, "next_atom_beyond_those_A": 3.05, "Voronoi_volume_A3": 10.1, "from_the_nearest_Ir_site_A": 1.79, "Bader_charge_e": 0.77}, "over_the_lowest_form_eV": {"r²SCAN": 0.09}}, {"form": "E", "Li": {"height_A": -2.13, "neighbours_A": {"Ir": [2.05, 2.11, 2.17, 2.18, 2.19, 2.39]}, "next_atom_beyond_those_A": 2.87, "Voronoi_volume_A3": 10.1, "from_the_nearest_Ir_site_A": 1.45, "Bader_charge_e": 0.77}, "over_the_lowest_form_eV": {"r²SCAN": 0.57}}], "lowest_form_over_the_lowest_state_of_Li_here_eV": {"r²SCAN": 3.69, "PBEsol": 3.65, "RPBE": 3.56}, "main_hops": [{"hop": 1, "between_forms": ["B", "one that isn't listed"], "atoms_that_move_A": [["Li", 2.68]], "Li_at_the_top": {"height_A": -2.11, "neighbours_A": {"Ir": [1.92, 1.95]}, "next_atom_beyond_those_A": 2.37, "Voronoi_volume_A3": 10.8, "Bader_charge_e": 0.78}, "top_over_the_lowest_form_eV": {"r²SCAN": 1.29}}, {"hop": 2, "between_forms": ["C", "A"], "atoms_that_move_A": [["Li", 2.77]], "Li_at_the_top": {"height_A": -2.06, "neighbours_A": {"Ir": [1.93, 1.94]}, "next_atom_beyond_those_A": 2.37, "Voronoi_volume_A3": 10.8, "Bader_charge_e": 0.78}, "top_over_its_two_ends_eV": {"r²SCAN": [1.29, 1.34]}, "top_over_the_lowest_form_eV": {"r²SCAN": 1.34}}, {"hop": 3, "between_forms": ["E", "D"], "atoms_that_move_A": [["Li", 2.93]], "Li_at_the_top": {"height_A": -2.09, "neighbours_A": {"Ir": [1.94, 1.98]}, "next_atom_beyond_those_A": 2.29, "Voronoi_volume_A3": 10.7, "Bader_charge_e": 0.78}, "top_over_its_two_ends_eV": {"r²SCAN": [0.78, 1.26]}, "top_over_the_lowest_form_eV": {"r²SCAN": 1.35}}], "lowest_route_along_[-101]": {"hops_in_a_repeat": 7, "repeat_A": {"[-101]": 5.44, "[1-21]": 9.42}, "highest_hop": 3, "migration_barrier_eV": {"r²SCAN": 1.35, "PBEsol": 1.32, "RPBE": 1.24}}, "lowest_route_along_[1-21]": {"hops_in_a_repeat": 7, "repeat_A": {"[-101]": 5.44, "[1-21]": 9.42}, "highest_hop": 3, "migration_barrier_eV": {"r²SCAN": 1.35, "PBEsol": 1.32, "RPBE": 1.24}}}], "result": {"in the perfect crystal": {"carried_in_r²SCAN_by": "Li in place of Ir, with one Ir vacancy", "activation_energy_eV": {"r²SCAN": 4.13, "PBEsol": 4.45, "RPBE": 3.89}}, "along [-101]": {"carried_in_r²SCAN_by": "Li in place of Ir, with one Ir vacancy", "activation_energy_eV": {"r²SCAN": 3.87, "PBEsol": 4.17, "RPBE": 3.61}}, "along [1-21]": {"carried_in_r²SCAN_by": "Li in place of Ir, with one Ir vacancy", "activation_energy_eV": {"r²SCAN": 3.87, "PBEsol": 4.17, "RPBE": 3.61}}, "segregation_energy_eV_negative_if_bound": {"r²SCAN": -0.17, "PBEsol": -0.17, "RPBE": -0.17}, "easiest_top_over_the_lowest_state_in_the_perfect_crystal_eV": {"r²SCAN": 3.69, "PBEsol": 4.0, "RPBE": 3.45}, "easiest_direction_less_the_perfect_crystal_eV": {"r²SCAN": -0.27, "PBEsol": -0.28, "RPBE": -0.28}, "agreement": "The methods agree on the sign. In r²SCAN, PBEsol and RPBE the activation energy is lower along the interface. They span 0.01 eV, or 4% of the largest.", "with_the_segregation_energy_counted": {"about": "That difference plus the segregation energy is the change in the activation energy of the flux of Li, while it's dilute and in equilibrium with the perfect crystal. A strongly bound one soon fills its sites, and then gains less.", "easiest_direction_less_the_perfect_crystal_eV": {"r²SCAN": -0.44, "PBEsol": -0.45, "RPBE": -0.45}, "agreement": "The methods agree on the sign. In r²SCAN, PBEsol and RPBE that flux has a lower activation energy along the interface. They span 0.01 eV, or 2% of the largest."}, "log10_rates": {"about": "The common logarithm of (kT/h) exp(−E/kT), per second, with that activation energy as E. The prefactor is assumed, and entropies and correlation are left out, so it may be off by a few powers of ten.", "at_100_C": {"easiest direction": {"r²SCAN": -39.4, "PBEsol": -43.4, "RPBE": -35.9, "spread": 7.5}, "perfect crystal": {"r²SCAN": -42.9, "PBEsol": -47.2, "RPBE": -39.6, "spread": 7.6}}, "at_400_C": {"easiest direction": {"r²SCAN": -15.8, "PBEsol": -18.1, "RPBE": -13.9, "spread": 4.2}, "perfect crystal": {"r²SCAN": -17.8, "PBEsol": -20.2, "RPBE": -16.0, "spread": 4.2}}}}, "structures": {"of": "Li in place of Ir, with one Ir vacancy, at the interface, relaxed in r²SCAN", "cell_A": [[10.8748, 0.0, 0.0], [-5.4374, 9.4178, 0.0], [5.4374, -3.1393, 22.7769]], "interface_at_z_A": 11.39, "symbols": "N N N N N N N N N N N N N Ti Ti Ti Ti Ti Ti Ti Ti Ti Ti Ti Ti Ti Ir Ir Ir Ir Ir Ir Ir Ir Ir Ir Ir Ir Ir Ir Ir Ir Ti Ti Ti Ti Ti Ti Ti Ti Ti Ti Ti Ti Ti N N N N N N N N N N N N N Ti Ti Ti Ti Ti Ti Ti Ti Ti Ti Ti Ti Ti N N N N N N N N N N N N N Ti Ti Ti Ti Ti Ti Ti Ti Ti Ti Ti Ti Ti Ir Ir Ir Ir Ir Ir Ir Ir Ir Ir Ir Ir Ir Ir Ir Ir Ir Ir Ir Ir Ir Ir Ir Ir Ir Ir Ir Ir Ir Ir Ir Ir Ir Ir Ir Ir Ir Ir Ir Ir Ir Ir Ir Ir Ir Ir Ir Ir Ir Ir Ir Ir Ir Ir Ir Ir Ir Ir Ir Ir Ir Ir Ir Ir Ir Ir Ir Ir Ir Ir Ir Ir Ir Ir Ir Ir Ir Ir Li", "lowest_form_A": [[10.06, 3.41, 18.51], [12.15, 1.18, 18.54], [2.07, 4.09, 18.52], [14.24, -1.0, 18.51], [4.22, 1.89, 18.58], [4.96, 4.81, 18.58], [-0.0, 6.28, 18.48], [6.3, -0.26, 18.52], [7.12, 2.71, 18.58], [7.94, 5.58, 18.52], [8.32, -2.42, 18.51], [9.21, 0.51, 18.54], [11.26, -1.7, 18.54], [8.82, 2.23, 19.69], [10.87, -0.0, 19.68], [11.68, 2.86, 19.7], [12.95, -2.13, 19.7], [2.96, 0.66, 19.69], [3.66, 3.53, 19.69], [9.62, 5.13, 19.69], [5.07, -1.48, 19.69], [5.98, 1.4, 19.69], [6.66, 4.48, 19.69], [1.62, 5.77, 19.69], [8.0, -0.73, 19.7], [4.53, 6.53, 19.69], [-0.0, 6.28, 21.84], [4.01, -0.76, 21.88], [2.68, 1.65, 21.89], [1.41, 3.98, 21.88], [2.77, 6.32, 21.88], [6.72, -0.77, 21.88], [5.36, 1.6, 22.01], [4.14, 3.97, 22.01], [5.53, 6.27, 21.89], [9.54, -0.8, 21.83], [8.1, 1.49, 21.89], [6.81, 3.85, 22.01], [8.18, 6.21, 21.88], [12.23, -0.75, 21.83], [10.84, 1.55, 21.83], [9.53, 3.86, 21.88], [7.54, 7.16, 12.47], [9.68, 4.96, 12.5], [4.94, -1.42, 12.25], [0.91, 2.89, 12.49], [1.82, 5.87, 12.44], [7.95, -0.66, 12.49], [2.89, 0.7, 12.47], [3.82, 3.62, 12.47], [4.66, 6.53, 12.47], [10.89, -0.01, 12.51], [5.81, 1.45, 12.48], [6.71, 4.28, 12.49], [8.83, 2.14, 12.49], [-1.64, 6.73, 13.57], [0.5, 4.6, 13.61], [1.25, 7.51, 13.56], [2.56, 2.39, 13.66], [3.39, 5.31, 13.66], [9.62, -1.2, 13.64], [4.6, 0.2, 13.6], [5.45, 3.12, 13.69], [6.28, 6.0, 13.67], [12.56, -0.54, 13.63], [7.52, 1.0, 13.66], [8.39, 3.84, 13.66], [10.5, 1.69, 13.65], [7.96, 5.53, 14.84], [10.07, 3.37, 14.86], [0.03, 6.29, 14.77], [12.16, 1.19, 14.86], [2.12, 4.1, 14.84], [2.95, 7.01, 14.84], [3.37, -1.0, 14.8], [4.2, 1.91, 14.85], [5.03, 4.82, 14.85], [11.3, -1.71, 14.86], [6.27, -0.26, 14.8], [7.12, 2.66, 14.86], [9.22, 0.49, 14.87], [9.64, 5.07, 16.06], [11.74, 2.89, 16.08], [1.68, 5.8, 16.06], [2.95, 0.7, 16.08], [3.78, 3.6, 16.1], [4.6, 6.51, 16.09], [5.03, -1.46, 16.05], [5.86, 1.44, 16.1], [6.7, 4.34, 16.1], [12.98, -2.19, 16.07], [7.94, -0.72, 16.07], [8.8, 2.18, 16.1], [10.88, -0.01, 16.09], [8.37, 3.87, 17.34], [10.48, 1.69, 17.31], [0.43, 4.59, 17.32], [12.55, -0.5, 17.31], [2.51, 2.39, 17.33], [3.34, 5.3, 17.33], [9.2, 6.75, 17.32], [4.61, 0.23, 17.33], [5.44, 3.13, 17.37], [6.26, 6.04, 17.32], [6.69, -1.93, 17.31], [7.54, 0.97, 17.32], [9.61, -1.2, 17.31], [-4.1, 8.67, 1.4], [-0.04, 1.56, 1.39], [-1.42, 3.93, 1.41], [-2.73, 6.33, 1.41], [-1.35, 8.67, 1.41], [2.69, 1.57, 1.38], [1.3, 3.9, 1.41], [-0.02, 6.28, 1.44], [1.38, 8.62, 1.4], [5.44, 1.58, 1.37], [4.05, 3.9, 1.37], [2.72, 6.25, 1.41], [4.08, 8.63, 1.39], [8.15, 1.56, 1.38], [6.77, 3.95, 1.37], [5.42, 6.29, 1.38], [-2.74, 7.88, 3.61], [1.33, 0.8, 3.61], [-0.04, 3.15, 3.63], [-1.4, 5.51, 3.61], [-0.02, 7.86, 3.62], [4.05, 0.81, 3.61], [2.68, 3.15, 3.61], [1.34, 5.49, 3.62], [2.7, 7.84, 3.61], [6.77, 0.79, 3.6], [5.41, 3.15, 3.6], [4.07, 5.49, 3.6], [5.42, 7.86, 3.6], [9.48, 0.79, 3.62], [8.11, 3.14, 3.61], [6.77, 5.5, 3.6], [-1.4, 7.08, 5.82], [2.68, 0.02, 5.83], [1.32, 2.37, 5.85], [-0.04, 4.72, 5.84], [1.32, 7.06, 5.83], [5.41, 0.01, 5.83], [4.03, 2.36, 5.84], [2.67, 4.7, 5.83], [4.03, 7.07, 5.83], [8.12, 0.01, 5.84], [6.76, 2.37, 5.83], [5.39, 4.72, 5.83], [6.75, 7.09, 5.83], [10.84, 0.02, 5.82], [9.49, 2.38, 5.84], [8.11, 4.74, 5.82], [-0.06, 6.33, 8.03], [4.07, -0.75, 8.04], [2.7, 1.58, 8.05], [2.65, 6.25, 8.02], [6.76, -0.8, 8.08], [5.41, 1.58, 8.06], [4.04, 3.92, 8.03], [5.38, 6.28, 8.04], [9.47, -0.8, 8.05], [8.11, 1.6, 8.05], [6.73, 3.95, 8.04], [8.1, 6.34, 8.02], [12.19, -0.74, 8.04], [10.8, 1.58, 8.06], [9.43, 3.96, 8.04], [1.22, 5.39, 10.15], [4.11, 0.76, 10.3], [2.59, 3.14, 10.3], [3.93, 5.44, 10.3], [2.68, 7.78, 10.29], [6.78, 0.76, 10.29], [5.38, 3.14, 10.35], [6.71, 5.57, 10.31], [5.4, 7.88, 10.34], [9.44, 0.74, 10.36], [8.07, 3.21, 10.32], [-1.44, 5.61, 10.2], [-2.74, 7.94, 10.25], [1.28, 0.83, 10.34], [-0.17, 3.15, 10.33], [1.29, 3.88, 8.02]], "top_of_the_easiest_route_A": [[10.06, 3.41, 18.51], [12.15, 1.18, 18.54], [2.07, 4.09, 18.52], [14.24, -1.0, 18.51], [4.22, 1.89, 18.58], [4.96, 4.81, 18.58], [-0.0, 6.28, 18.48], [6.3, -0.26, 18.52], [7.12, 2.71, 18.58], [7.94, 5.58, 18.52], [8.32, -2.42, 18.51], [9.21, 0.51, 18.54], [11.26, -1.7, 18.54], [8.82, 2.23, 19.69], [10.87, -0.0, 19.68], [11.68, 2.86, 19.7], [12.95, -2.13, 19.7], [2.96, 0.66, 19.69], [3.66, 3.53, 19.69], [9.62, 5.13, 19.69], [5.07, -1.48, 19.69], [5.98, 1.4, 19.69], [6.66, 4.48, 19.69], [1.62, 5.77, 19.69], [8.0, -0.73, 19.7], [4.53, 6.53, 19.69], [-0.0, 6.28, 21.84], [4.01, -0.76, 21.88], [2.68, 1.65, 21.89], [1.41, 3.98, 21.88], [2.77, 6.32, 21.88], [6.72, -0.77, 21.88], [5.36, 1.6, 22.01], [4.14, 3.97, 22.01], [5.53, 6.27, 21.89], [9.54, -0.8, 21.83], [8.1, 1.49, 21.89], [6.81, 3.85, 22.01], [8.18, 6.21, 21.88], [12.23, -0.75, 21.83], [10.84, 1.55, 21.83], [9.53, 3.86, 21.88], [7.51, 7.2, 12.44], [9.65, 4.94, 12.47], [4.89, -1.43, 12.35], [0.92, 2.89, 12.48], [1.79, 5.86, 12.51], [7.94, -0.66, 12.5], [2.91, 0.73, 12.44], [3.83, 3.65, 12.5], [4.64, 6.56, 12.48], [10.89, 0.0, 12.5], [5.81, 1.49, 12.52], [6.7, 4.3, 12.49], [8.81, 2.14, 12.49], [-1.67, 6.72, 13.58], [0.47, 4.6, 13.6], [1.22, 7.52, 13.57], [2.56, 2.41, 13.66], [3.38, 5.33, 13.67], [9.62, -1.18, 13.65], [4.59, 0.22, 13.61], [5.45, 3.15, 13.71], [6.27, 6.02, 13.66], [12.56, -0.51, 13.62], [7.52, 1.0, 13.69], [8.37, 3.84, 13.66], [10.5, 1.7, 13.64], [7.95, 5.55, 14.83], [10.06, 3.38, 14.84], [0.0, 6.29, 14.79], [12.16, 1.2, 14.86], [2.11, 4.11, 14.84], [2.94, 7.02, 14.85], [3.35, -0.98, 14.82], [4.19, 1.92, 14.85], [5.02, 4.83, 14.86], [11.3, -1.69, 14.86], [6.26, -0.24, 14.82], [7.12, 2.67, 14.86], [9.21, 0.5, 14.87], [9.63, 5.07, 16.07], [11.73, 2.9, 16.08], [1.67, 5.8, 16.07], [2.94, 0.7, 16.08], [3.77, 3.61, 16.11], [4.59, 6.52, 16.1], [5.02, -1.46, 16.06], [5.86, 1.45, 16.11], [6.7, 4.35, 16.11], [12.97, -2.18, 16.07], [7.94, -0.71, 16.08], [8.8, 2.19, 16.1], [10.88, 0.0, 16.09], [8.37, 3.88, 17.34], [10.47, 1.7, 17.31], [0.43, 4.59, 17.32], [12.55, -0.5, 17.31], [2.51, 2.39, 17.33], [3.34, 5.31, 17.34], [9.2, 6.75, 17.32], [4.61, 0.23, 17.33], [5.44, 3.14, 17.38], [6.26, 6.04, 17.33], [6.69, -1.93, 17.32], [7.54, 0.97, 17.33], [9.61, -1.2, 17.31], [-4.09, 8.65, 1.38], [-0.03, 1.55, 1.4], [-1.42, 3.92, 1.42], [-2.73, 6.32, 1.4], [-1.35, 8.67, 1.4], [2.69, 1.57, 1.36], [1.32, 3.9, 1.42], [-0.01, 6.28, 1.44], [1.39, 8.61, 1.4], [5.45, 1.57, 1.37], [4.06, 3.9, 1.37], [2.74, 6.24, 1.41], [4.09, 8.62, 1.38], [8.15, 1.55, 1.37], [6.77, 3.94, 1.37], [5.44, 6.29, 1.37], [-2.73, 7.87, 3.6], [1.34, 0.8, 3.59], [-0.04, 3.13, 3.6], [-1.38, 5.49, 3.61], [-0.0, 7.86, 3.61], [4.07, 0.8, 3.59], [2.71, 3.14, 3.6], [1.35, 5.49, 3.62], [2.72, 7.84, 3.62], [6.78, 0.78, 3.6], [5.43, 3.13, 3.61], [4.08, 5.48, 3.61], [5.43, 7.85, 3.6], [9.48, 0.78, 3.62], [8.12, 3.13, 3.61], [6.78, 5.5, 3.6], [-1.36, 7.06, 5.81], [2.71, 0.02, 5.82], [1.35, 2.34, 5.81], [-0.02, 4.7, 5.8], [1.34, 7.06, 5.82], [5.38, -0.01, 5.77], [4.06, 2.34, 5.84], [2.71, 4.69, 5.82], [4.05, 7.08, 5.84], [8.1, -0.0, 5.9], [6.76, 2.33, 5.88], [5.42, 4.69, 5.84], [6.79, 7.08, 5.82], [10.84, 0.0, 5.83], [9.5, 2.36, 5.82], [8.12, 4.72, 5.82], [0.02, 6.24, 7.94], [2.72, 1.6, 8.03], [1.35, 3.9, 8.01], [2.73, 6.24, 8.01], [6.05, 0.3, 8.11], [4.1, 3.89, 8.03], [5.43, 6.28, 8.06], [9.49, -0.8, 8.06], [8.19, 1.64, 8.06], [6.76, 3.93, 8.04], [8.12, 6.29, 8.0], [12.2, -0.75, 8.02], [10.86, 1.57, 8.04], [9.47, 3.97, 8.02], [1.34, 5.5, 10.16], [0.23, 7.94, 9.93], [4.28, 0.81, 10.16], [2.74, 3.11, 10.3], [4.07, 5.45, 10.3], [2.84, 7.76, 10.34], [6.96, 0.84, 10.48], [5.48, 3.17, 10.36], [6.83, 5.59, 10.31], [5.53, 7.89, 10.35], [9.58, 0.76, 10.34], [8.17, 3.27, 10.31], [-1.31, 5.69, 10.18], [-2.6, 7.98, 10.24], [1.4, 0.82, 10.32], [-0.05, 3.18, 10.28], [3.9, -0.86, 7.96]]}, "notes_on_the_results": {"doubts": ["For Li in place of Ir, with one Ir vacancy, at the interface: the host can rebuild around it into a structure that is 0.96 eV lower in r²SCAN, at the relaxations' settings. That was set aside, so its forms here are only metastable, and a route through rebuilt ones might have a lower top."]}, "run_times": ["search for forms and paths on the learned potential PET-MAD, 26 runs (107 to 188 atoms): 2 to 1,216 s each on 8 vCPUs (AMD EPYC, Intel Xeon).", "search for forms and paths on the learned potential PET-MAD, 2 runs (186 to 188 atoms): 5,149 to 8,578 s each on 16 vCPUs (AMD EPYC).", "force constants on the learned potential PET-MAD, from which DFT's optimiser starts, 25 runs (186 to 188 atoms): 62 to 454 s each on 8 vCPUs (AMD EPYC, Intel Xeon).", "r²SCAN relaxations of forms, paths and saddles in the DFT code, 29 runs (186 to 188 atoms): 14 to 197 s each on one H100.", "r²SCAN single point, with a search for lower electronic states, in the DFT code, 29 runs (107 to 188 atoms): 41 to 132 s each on one H100.", "PBEsol stresses of the perfect crystal, for its lattice, in the DFT code (1 atoms): 5 s on 16 vCPUs (AMD EPYC).", "PBEsol single point, with a search for lower electronic states, in the DFT code, 13 runs (107 to 188 atoms): 22 to 70 s each on one H100.", "RPBE stresses of the perfect crystal, for its lattice, in the DFT code (1 atoms): 5 s on 16 vCPUs (AMD EPYC).", "RPBE single point, with a search for lower electronic states, in the DFT code, 13 runs (107 to 188 atoms): 24 to 74 s each on one H100.", "r²SCAN single point, with a search for lower electronic states, in the DFT code, 2 runs (108 to 187 atoms): 49 to 126 s each on one H200.", "PBEsol single point, with a search for lower electronic states, in the DFT code, 2 runs (108 to 187 atoms): 20 to 70 s each on one H200.", "RPBE single point, with a search for lower electronic states, in the DFT code, 2 runs (108 to 187 atoms): 27 to 78 s each on one H200.", "r²SCAN relaxations of forms, paths and saddles in the DFT code, 6 runs (107 to 108 atoms): 357 to 834 s each on 8 vCPUs (AMD EPYC 9755)."]}